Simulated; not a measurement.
{"formula": "SrGaMoO5", "space_group": "C2/c", "property": "surface energy and band edges", "of": {"face": "(1 1 -1)", "terminations": ["half a plane of O, with O at 0.17 Å and O at 0.49 Å beneath it as cut", "half a plane of O, with 2 O at 0.31 Å beneath it as cut"]}, "method": {"name": "r²SCAN+U (U = 2.7 eV on Mo) on a slab", "program": "dft"}, "notes": ["The cut leaves half of one plane on each side, and a face that ends in a whole plane can have very different values.", "The slab's two sides differ, so its energy and stress are their means, and any pair of numbers is in the order of the terminations.", "In the slab, the orbitals that have a U started from the crystal's own filling. The free atoms were slightly shaken. The outer ions' other fillings weren't searched, and one may lie lower.", "The slab is bare and stoichiometric. A learned potential (PET-OMat) chose its cut and starting positions, from which r²SCAN+U relaxed it, with its middle held.", "The remaining notes are on the crystal's structure and ground state.", "The gap in r²SCAN+U may be too narrow, but a U on Mo or W can also open a gap in a crystal that is really a metal.", "r²SCAN+U can choose the wrong magnetic order, or give one to a crystal that really has none.", "A U can give moments to a compound with one d electron that really has none, as it does the metal SrVO₃, and VO₂, whose ions really pair."], "caution": "Some of these results are doubtful; see the notes after them.", "structure": {"cell": {"a": 6.893, "b": 9.213, "c": 7.486, "beta": 114.72}, "sites": [["Sr", "4e", 0, 0.326, 0.25], ["Ga", "4e", 0, 0.6903, 0.25], ["Mo", "4a", 0, 0, 0], ["O", "4e", 0, 0.0563, 0.25], ["O", "8f", 0.0946, 0.2046, 0.5946], ["O", "8f", 0.2049, 0.4405, 0.9069]], "relaxed_in": "r²SCAN+U (U = 2.7 eV on Mo)", "starting_structure": "a calculated one from the Alexandria database", "slab": {"atoms": 96, "thickness_A": 15.1, "surface_cell": {"a": 7.77, "b": 11.51, "gamma": 106.9}}}, "values": {"mean_surface_energy_J_per_m2": null, "ionisation_energy_eV": null, "electron_affinity_eV": null}, "ground_state": {"method": "r²SCAN+U", "program": "dft", "energy_above_hull_meV_per_atom": 66, "magnetic_order": "antiferromagnetic"}, "notes_on_the_results": {"notes": ["The slab, or the cell that it's set against, may not have kept the crystal's state of spins and orbitals. So its figures are unreliable, and none is given as a value.", "The cut breaks 8.2 Sr–O (2.55 to 2.63 Å), 3.5 Ga–O (1.83 to 1.85 Å) and 3.5 Mo–O (1.93 to 1.94 Å) bonds per nm², for the two new faces together."], "on_the_method": {"known_error": "None applies, since it gives no value."}}, "run_times": {"this_property": ["The learned potential PET-OMat, first guess at the structure, which DFT may not use (32 atoms): 12 s on 4 vCPUs (AMD EPYC).", "The learned potential PET-OMat, screening and relaxations of candidate slabs, 5 runs: from 96 s (at most 96 atoms, 1 face) to 13 min (at most 96 atoms, 12 faces) on 16 vCPUs, summing to 30 min.", "r²SCAN+U relaxation in a fixed cell, 8 runs (spin-polarised): from 64 s (32 atoms, 30 k-points, 11 steps) to 8.9 min (96 atoms, 6 k-points, cell with vacuum, 9 steps) on 16 vCPUs, summing to 32 min.", "r²SCAN+U single point, 12 runs (spin-polarised): from 16 s (32 atoms, 30 k-points) to 12 min (128 atoms, 6 k-points, cell with vacuum) on 16 vCPUs (Intel Xeon), summing to 39 min.", "r²SCAN+U single point (128 atoms, 35 k-points, spin-polarised, cell with vacuum): 31 min on 32 vCPUs (Intel Xeon).", "r²SCAN+U single point with band energies, 2 runs (spin-polarised): 14 s (32 atoms, 3×3×3 k-mesh, bands at 1 k-point) and 6.0 min (96 atoms, 6 k-points, bands at 17 k-points, cell with vacuum) on 16 vCPUs (Intel Xeon).", "HSE06 single point with band energies (32 atoms, 3×3×3 k-mesh, bands at 4 k-points, spin-polarised): 4.8 min on 16 vCPUs (Intel Xeon).", "HSE06 single point with band energies (32 atoms, 3×3×3 k-mesh, bands at 4 k-points, spin-polarised): 61 s on 32 vCPUs (Intel Xeon).", "PBEsol+U single point, 2 runs (32 atoms, 8 k-points, spin-polarised): 15 to 17 s each on 4 vCPUs (AMD EPYC).", "PBEsol+U search for the lowest filling of the orbitals (32 atoms, 8 k-points, spin-polarised, light settings): 2.4 min on 4 vCPUs (AMD EPYC).", "HSE06 single point (64 atoms, 4 k-points, spin-polarised, cell with vacuum): 67 min on 32 vCPUs (Intel Xeon).", "Together these used 83 vCPU-hours.", "These runs were for 4 cuts of its faces together."]}}